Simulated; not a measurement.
{"formula": "TaIr2", "space_group": "Cmmm", "property": "optical response and colour of a metal", "method": {"name": "r²SCAN", "program": "dft", "known_error": "In our tests on 21 metals, its reflectance near 633 nm missed the measured one by 4 percentage points in the median, but by 19 to 28 in copper, TiN and AuAl₂, and in an earlier test by 38 in VN."}, "notes": ["The spectrum is that of independent particles, without local fields or spin–orbit coupling. The free electrons' damping isn't calculated, but taken as 0.1 eV. The transitions between bands are smeared by 0.1 eV, and their lifetimes, which would smooth peaks and dips, are left out.", "A reflectance is a flat surface's at normal incidence, and the colour is that of its mirror reflection in daylight. They and ε are means over polarisations. The film is free-standing and has that mean ε, and the sunlight is AM1.5G. The sphere is far smaller than the wavelength, and a value for a range is a mean over photon energy.", "The lowest plasmon is taken as the first energy at which ε₁ rises through zero with an ε₂ under 2, or under 5 if that zero is sharp. The strongest peak of energy loss can lie far higher. Over 8 eV ε₁ often grazes zero, so the plasmon can be many eV wide, and another zero could have counted. Its energy hasn't been tested against measurement."], "values": {"unscreened_plasma_energy_of_free_electrons_eV": 3.82, "least_unscreened_plasma_energy_over_polarisations_eV": 2.81, "polarisation_of_plasmon_and_onset": "along a", "lowest_plasmon_eV": 14.63, "interband_onset_eV": null, "reflectance_percent": {"450 nm": 57, "550 nm": 57, "633 nm": 56, "650 nm": 56}, "permittivity_at_633_nm": {"ε1": 16, "ε2": 32}, "interband_ε2": {"0.5 eV": 38, "0.75 eV": 27, "1 eV": 26, "1.25 eV": 28, "1.5 eV": 33, "2 eV": 31, "3 eV": 30, "5 eV": 16}, "colour_CIELAB": {"L*": 80, "a*": 0, "b*": -1, "C*": 1}, "sunlight_absorbed_by_an_opaque_piece_percent": 43, "daylight_through_a_10_nm_film_percent": 13, "width_of_hyperbolic_range_eV": 0.0, "absorption_of_a_small_sphere_in_water_um2_per_um3": {"400 to 700 nm": 6.9, "700 to 1350 nm": 3.0}, "mean_interband_ε2_from_800_to_2500_nm": 29}, "structure": {"cell": {"a": 3.924, "b": 12.035, "c": 3.866}, "sites": [["Ta", "4i", 0, 0.3434, 0], ["Ir", "2a", 0, 0, 0], ["Ir", "2c", 0.5, 0, 0.5], ["Ir", "4j", 0, 0.1657, 0.5]], "relaxed_in": "r²SCAN", "starting_structure": "a calculated one from the Open Quantum Materials Database"}, "ground_state": {"method": "r²SCAN", "program": "dft", "energy_above_hull_meV_per_atom": 0, "magnetic_order": "none"}, "notes_on_the_results": {"notes": ["The free electrons' plasma energy is 3.82 eV (4.6 along a, 2.8 along b and 3.8 along c). The plasmon is given for light polarised along a, where the crystal conducts best. That polarisation's ε₁ first rises through zero at 0.85 eV, but with an ε₂ of 24 that is too damped to count as a plasmon. The lowest zero that is sharp, or has little loss, is the plasmon at 14.63 eV.", "Up to 8 eV, the mean ε₂ of the transitions between bands has a local peak of 33 at 1.6 eV. For light polarised along a, the ε₂ of the transitions between bands is already over 1 at 0.3 eV, the lowest energy that is looked at, so no onset is given. A clear window, in which it stays under 1 just above the plasmon, is looked for only where the plasmon lies under 5 eV.", "At 633 nm, depending on the polarisation, it reflects 53% along a, 61% along b and 55% along c, a contrast of 8 points.", "The absorption of a small sphere of it in water has no strong, clear peak between 0.5 and 5 eV, but rises to 32 μm² per μm³ by 5 eV. The sphere's plasmon needs ε₁ near −3.5 and a small ε₂.", "From 3.30 eV to 3.73 eV, ε₁ is negative for one polarisation and positive for another, and that is the widest of several such stretches. But to count as hyperbolic it has to be larger in size than ε₂ in both, and no such range is 0.05 eV wide. Within that stretch it comes nearest at 3.60 eV, where ε is −2.6 + 28i along a, −3.2 + 25i along b and 3.9 + 29i along c."]}, "run_times": {"this_property": ["r²SCAN single point with independent-particle optics (6 atoms, 648 k-points, 59 empty bands): 29 min on 4 vCPUs (AMD EPYC)."]}}